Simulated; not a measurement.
{"formula": "Ba3Ni", "space_group": "Cmcm", "property": "relaxed structure and formation energy", "method": {"name": "r²SCAN+rVV10", "program": "dft", "known_error": "On layered crystals in our tests, it missed measured formation enthalpies by 0.08 eV per atom and volumes by 1.9% on average. Its competing phases and elements may have used any of our builds. Put on one zero, their energies agreed within 0.13 meV per atom in nine of ten, but about one magnetic run in fifty ended in another state."}, "notes": ["A learned potential took the relaxation's first steps, and DFT finished it. No distortion of lower symmetry was looked for, except any that an order of spins or orbitals brings, so the crystal may be unstable against one.", "In our tests the cohesive energies of 22 transition metals missed by 0.4 eV per atom on average, and a compound carries its elements' errors in proportion.", "The states at the Fermi level are averaged over about 0.1 eV.", "A label such as Ba1 counts that element's sites, in the structure's order."], "caution": "Some of these results are doubtful; see the notes after them.", "structure": {"cell": {"a": 4.211, "b": 14.582, "c": 11.265}, "sites": [["Ba", "4c", 0, 0.1042, 0.25], ["Ba", "8f", 0, 0.3563, 0.0816], ["Ni", "4c", 0, 0.7515, 0.25]], "relaxed_in": "r²SCAN+rVV10", "before_relaxation": {"source": "a calculated one from the Alexandria database", "space_group": "Cmcm", "cell": {"a": 4.335, "b": 14.669, "c": 11.277}, "sites": [["Ba", "4c", 0, 0.0976, 0.25], ["Ba", "8f", 0, 0.3538, 0.0775], ["Ni", "4c", 0, 0.7483, 0.25]]}}, "values": {"formation_energy_eV_per_atom": null, "cohesive_energy_eV_per_atom": 2.8, "band_gap_eV": 0.0, "states_at_fermi_level_per_eV_per_atom": 0.75, "unenhanced_sommerfeld_coefficient_mJ_per_K2_per_mol_of_atoms": 1.77, "density_g_per_cm3": 4.52, "volume_Å3_per_atom": 43.23, "magnetic_order": "antiferromagnetic", "kind_of_order_is_decided_in_this_method": true, "net_moment_μB_per_formula_unit": 0.0, "dimensions_of_bonding": 2, "is_polar": false, "nearest_neighbours_Å": {"Ba–Ni": 3.01}, "neighbours": {"Ba1": "2 Ni at 3.01 Å (89° apart)", "Ba2": "3 Ni (2 at 3.22 and 1 at 4.05 Å, the nearest two 82° apart) and 8 Ba at 3.79 to 4.33 Å", "Ni": "8 Ba (2 at 3.01, 4 at 3.22 and 2 at 4.05 Å)"}, "energy_above_hull_meV_per_atom": null}, "notes_on_the_results": {"notes": ["The energy above the hull has no value, since the competing phases weren't searched for spins that no one atom holds, which could lower them too. Nor were the elements, so the formation energy, which such spins could change by much of its size, has no value either.", "The strongest bonds, judged by their lengths, form layers, and the shortest contact between those is Ba–Ba at 4.58 Å.", "The spin density's absolute value adds up to 1.39 μB per formula unit, and the moments within atomic spheres, without their signs, to 0.13. Before it's relaxed, this state lies 5.4 meV per atom below the one without spin, and 5.5 on a finer k-mesh. DFT often gives a metal weak moments that the real one lacks, so this one's may not be real.", "The lowest ferrimagnetic state lies 4.7 meV per atom above this one, with the full k-points and before either is relaxed.", "The Ba–Ba contact of 4.58 Å isn't counted as a bond, but is at most 5% longer than the bonds in Ba metal, so the crystal's bonding may well be three-dimensional after all."]}, "run_times": {"relaxation_and_ground_state": ["The learned potential PET-OMat, first guess at the structure, which DFT may not use (8 atoms): 7 s on 4 vCPUs (AMD EPYC).", "r²SCAN+rVV10 single point, 3 runs (8 atoms): from 15 s (144 k-points, light settings) to 40 s (24 k-points, spin-polarised) on 4 vCPUs (Intel Xeon), summing to 71 s.", "r²SCAN+rVV10 single point, 9 runs (spin-polarised, light settings): from 16 s (8 atoms, 120 k-points) to 2.4 min (16 atoms, 72 k-points) on 16 vCPUs (Intel Xeon), summing to 6.9 min.", "r²SCAN+rVV10 relaxation, 2 runs (8 atoms): 21 s (288 k-points, 5 steps) and 55 s (120 k-points, spin-polarised, 6 steps) on 16 vCPUs (Intel Xeon).", "r²SCAN+rVV10 single point, 21 runs: from 11 s (8 atoms, 80 k-points, light settings) to 10 min (8 atoms, 648 k-points, spin-polarised) on 4 vCPUs (Intel Xeon), summing to 63 min.", "r²SCAN+rVV10 single point (16 atoms, 324 k-points, spin-polarised): 2.0 min on 16 vCPUs (Intel Xeon).", "r²SCAN+rVV10 relaxation (16 atoms, 60 k-points, spin-polarised, 6 steps): 3.4 min on 4 vCPUs (Intel Xeon).", "r²SCAN+rVV10 relaxation (16 atoms, 144 k-points, spin-polarised, 2 steps): 83 s on 16 vCPUs (Intel Xeon).", "r²SCAN+rVV10 single point with band energies (16 atoms, 144 k-points, bands at 85 k-points, spin-polarised): 5.5 min on 16 vCPUs (Intel Xeon).", "Together these used 9.1 vCPU-hours."]}}